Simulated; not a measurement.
{"formula": "URhGa5", "space_group": "P4/mmm", "property": "altermagnetism and spin splitting", "method": {"name": "r²SCAN", "program": "dft", "known_error": "Its classing of a given order agreed with a second analysis for all 137 antiferromagnets in our tests, so it is as sure as the calculated order and structure."}, "notes": ["These values belong to the calculated collinear order, which may well not be the real one, and another order would have others.", "In the calculated order, spins are opposed in all of the U–U pairs at 4.29 Å and in none at 6.07 Å. The real crystal's pattern can be another.", "The values leave out spin–orbit coupling.", "The remaining notes are on the crystal's structure and ground state.", "A partly filled 5f shell has several states in r²SCAN, and a calculation can end in one that is up to 0.1 eV per atom above the lowest, with another gap and another ranking of the magnetic orders. In our tests, r²SCAN's volumes for metals with moments on uranium ran from 4% too small to 7% too large.", "The moments on uranium are the spins alone, without the orbital moment, which opposes the spin and is usually as large or larger. The real moments on uranium, and their order, may be quite different, and in many such metals they vanish.", "DFT can miss strong correlation in the 5f bands of uranium, so the real states at the Fermi level may be quite different.", "r²SCAN can give a metal moments that are too large, or that the real one lacks, and can choose the wrong order."], "values": {"is_altermagnet": false, "largest_spin_moment_within_a_sphere_μB": 2.21}, "structure": {"cell": {"a": 4.29, "c": 6.878}, "sites": [["U", "1a", 0, 0, 0], ["Rh", "1b", 0, 0, 0.5], ["Ga", "1c", 0.5, 0.5, 0], ["Ga", "4i", 0, 0.5, 0.3041]], "relaxed_in": "r²SCAN", "starting_structure": "a calculated one from the Materials Project"}, "ground_state": {"method": "r²SCAN", "program": "dft", "energy_above_hull_meV_per_atom": 0, "magnetic_order": "antiferromagnetic"}, "notes_on_the_results": {"notes": ["It isn't an altermagnet, since a translation takes one spin's atoms to the other's, which makes the two spins' bands the same at every k-point. None of the orders that were searched is one.", "The remaining notes are on the crystal's structure and ground state.", "Spin–orbit coupling takes the ground state's density of states at the Fermi level from 0.38 to 0.23 per eV per atom."]}}